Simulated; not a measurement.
{"formula": "C12H14Br2N2PdS", "space_group": "P-1", "property": "refractive index and optical absorption", "method": {"name": "r²SCAN+rVV10 by independent particles, moved to HSE06's gap, without excitons, local fields, phonons or spin–orbit coupling", "program": "dft", "known_error": "In our tests on three crystals of molecules or rare-gas atoms the refractive index was 6 to 9% too high, partly because their relaxed cells are denser than the measured ones."}, "notes": ["The onsets rest on HSE06's gap, which is too narrow in such crystals, and leave out excitons, which lower a real edge and so take back much of that error, or reverse it. In our two tests, that gap lay 0.3 and 0.4 eV above the measured edge of absorption.", "Coordinates of k are in the reciprocal axes of the conventional cell.", "The remaining notes are on the crystal's structure and ground state.", "In a crystal of molecules, the gap in r²SCAN+rVV10 was typically 35 to 45% narrower than by G₀W₀ in our tests."], "values": {"refractive_index_at_long_wavelengths": 1.87, "electronic_permittivity": 3.51, "refractive_index_at_589_nm": 1.92, "refractive_index_at_589_nm_by_polarisation": {"nearly perpendicular to the bc plane": 1.78, "at 35° from b": 1.97, "at 51° from c": 2.02}, "birefringence_at_long_wavelengths": 0.212, "birefringence_at_589_nm": 0.242, "abbe_number": 22, "onset_of_direct_absorption_at_1_per_μm_eV": 3.76, "onset_above_band_gap_eV": 0.12, "onset_of_direct_absorption_at_10_per_μm_eV": 4.75, "direct_absorption_at_589_nm_per_μm": 0, "efficiency_of_an_ideal_solar_cell_0.5_μm_thick_by_direct_absorption_percent": 0.4}, "structure": {"cell": {"a": 8.357, "b": 9.579, "c": 9.785, "alpha": 106.86, "beta": 104.1, "gamma": 102.15}, "sites": [["N", "2i", 0.0951, 0.3482, 0.3318], ["N", "2i", 0.3264, 0.5401, 0.4333], ["H", "2i", 0.0312, 0.8881, 0.782], ["H", "2i", 0.066, 0.7707, 0.8888], ["H", "2i", 0.049, 0.3371, 0.5369], ["H", "2i", 0.0683, 0.8932, 0.1968], ["H", "2i", 0.0952, 0.0891, 0.4386], ["H", "2i", 0.1677, 0.7708, 0.748], ["H", "2i", 0.2721, 0.0899, 0.6797], ["H", "2i", 0.3477, 0.5845, 0.6672], ["H", "2i", 0.3705, 0.8777, 0.091], ["H", "2i", 0.365, 0.7012, 0.9573], ["H", "2i", 0.4432, 0.9052, 0.6796], ["H", "2i", 0.4488, 0.2774, 0.4442], ["H", "2i", 0.5071, 0.7658, 0.144], ["H", "2i", 0.5047, 0.6541, 0.3566], ["Pd", "2i", 0.2416, 0.4222, 0.1011], ["C", "2i", 0.0517, 0.7786, 0.7781], ["C", "2i", 0.1295, 0.3943, 0.4863], ["C", "2i", 0.1522, 0.8982, 0.3031], ["C", "2i", 0.1667, 0.0071, 0.4384], ["C", "2i", 0.2164, 0.4378, 0.2988], ["C", "2i", 0.2429, 0.7916, 0.3033], ["C", "2i", 0.2676, 0.008, 0.5745], ["C", "2i", 0.2747, 0.5162, 0.5506], ["C", "2i", 0.3519, 0.7959, 0.4393], ["C", "2i", 0.3606, 0.9037, 0.5742], ["C", "2i", 0.3825, 0.7632, 0.0747], ["C", "2i", 0.4487, 0.6812, 0.4471], ["S", "2i", 0.2072, 0.6585, 0.119], ["Br", "2i", 0.2514, 0.3893, 0.8399], ["Br", "2i", 0.2855, 0.17, 0.0834]], "relaxed_in": "r²SCAN+rVV10", "starting_structure": "a measured one from the Crystallography Open Database"}, "ground_state": {"method": "r²SCAN+rVV10", "program": "dft", "energy_above_hull_meV_per_atom": 229, "magnetic_order": "none"}, "notes_on_the_results": {"notes": ["Every transition is moved up by 1.09 eV, which makes the least direct gap 3.66 eV, as in HSE06. The band gap in HSE06 is 3.64 eV, and without phonons nothing is absorbed between the two.", "The transition across r²SCAN+rVV10's least direct gap, at the zone-boundary point k = (0.5, −0.5, 0), is forbidden or nearly so: its Kane energy 2|p|²/m is under 0.01 eV. The first transition at that point whose mean Kane energy is 1 eV or more lies 1.58 eV higher.", "Some polarisation reaches 1 per μm at 3.71 eV, and at 4.03 eV all of them do, a spread of 0.33 eV. The first polarisation lies at 11° from b and the last nearly perpendicular to the bc plane, 78° apart.", "Up to 11 eV, the mean ε₂, smoothed by 0.1 eV, has peaks of 0.81 at 4.2 eV, 5.7 at 5.9 eV and 2.4 at 9.4 eV.", "The mean indices, the absorption, its onsets and the efficiency are from n and k averaged over the three principal polarisations, whose permittivities are the eigenvalues of the complex tensor. The electronic permittivity is the mean of those eigenvalues in the static limit, and so needn't be the mean index squared."]}, "run_times": {"this_property": ["HSE06 single point with band energies (64 atoms, 18 k-points, bands at 6 k-points): 62 s on 32 vCPUs (Intel Xeon).", "r²SCAN+rVV10 single point with independent-particle optics (64 atoms, 36 k-points, 282 bands, k·p interpolation between the k-points): 2.3 min on 16 vCPUs (Intel Xeon).", "r²SCAN+rVV10 single point with independent-particle optics (64 atoms, 36 k-points, 1 k-point for the optics, 102 empty bands): 88 s on 16 vCPUs (Intel Xeon).", "Together these used 93 vCPU-minutes."]}}